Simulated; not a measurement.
{"formula": "BaIn2O4", "space_group": "Fd-3m", "property": "band gap under pressure", "method": {"name": "r²SCAN, from cells of slightly less and more volume with the shape and atoms relaxed, at 0 K", "program": "dft", "known_error": "In our tests of r²SCAN on nine mostly stiff crystals without moments, the gap's dE/d ln V was on average 1.0 eV from the measured one and its dE/dP 7 meV per GPa, though a soft crystal's error per GPa can be many times that."}, "notes": ["The remaining notes are on the crystal's structure and ground state.", "The gap of an oxide of Zn, Cd, In or tetravalent Sn in r²SCAN is often half the real one."], "caution": "The crystal's structure or ground state is in some doubt; see the notes after the results.", "structure": {"origin_choice": 2, "cell": {"a": 9.654}, "sites": [["Ba", "8a", 0.125, 0.125, 0.125], ["In", "16d", 0.5, 0.5, 0.5], ["O", "32e", 0.2717, 0.2717, 0.2717]], "relaxed_in": "r²SCAN", "starting_structure": "a calculated one from the Open Quantum Materials Database"}, "values": {"gap_slope_with_pressure_meV_per_GPa": 39.5, "gap_slope_with_log_volume_eV": -4.8, "least_direct_gap_slope_with_log_volume_eV": -5.28, "hydrostatic_bulk_modulus_GPa": 121}, "ground_state": {"method": "r²SCAN", "program": "dft", "energy_above_hull_meV_per_atom": 65, "band_gap_eV": 2.14, "magnetic_order": "none"}, "notes_on_the_results": {"notes": ["With 2% less and more volume (steps of 0.02 in ln V), and the shape and atoms relaxed, the pressure changes by +2.54 and −2.32 GPa, which is a bulk modulus of 121 GPa.", "The r²SCAN gap changes by +96 meV when squeezed and by −96 meV when stretched, so dE/d ln V is −4.80 eV and dE/dP is 39.5 meV per GPa.", "The least direct gap changes by +106 meV when squeezed and by −105 meV when stretched, so its dE/d ln V is −5.28 eV and its dE/dP is 43.4 meV per GPa.", "The remaining notes are on the crystal's structure and ground state.", "The crystal lies 65 meV per atom above another structure of this formula, one from OQMD in space group P2_1/m.", "Another structure of this formula, one from the Materials Project in space group P2_1/c, lies 45 meV per atom below the crystal."]}, "run_times": {"this_property": ["r²SCAN relaxation in a fixed cell, 3 runs (14 atoms, 6×6×6 k-mesh): from 7 s (1 step) to 9 s (3 steps) on 16 vCPUs (AMD EPYC), summing to 24 s.", "r²SCAN single point with band energies, 3 runs (14 atoms, 4×4×4 k-mesh, bands at 22 k-points): 9 to 11 s each on 4 vCPUs (AMD EPYC), summing to 30 s.", "Together these used 8.4 vCPU-minutes."]}}